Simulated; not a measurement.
{"material": "amorphous SiO₂/largely crystalline HfO₂ with an oxide layer of 50% Sc and 50% Y", "family": "dipole layers between amorphous silica and largely crystalline hafnia", "design": {"dopant": "Y", "codopant": "Sc", "share": 50}, "added_cations_1e14_per_cm2": {"Sc": 3.63, "Y": 3.63}, "method": "Learned potentials made this structure. NEP89 quenched the two films, and PET-MAD relaxed them, and then, with every mass set to 25 u, melted the middle of the stack at 5000 K, held it at 3200 K for 4.5 ps, cooled it to 1400 K in 9 ps and then to 100 K, and relaxed it. r²SCAN at 500 eV (PAW, Γ point, dipole correction) then relaxed it for up to 12 steps, towards 0.12 eV/Å. Atoms tagged 0 stayed where the potentials put them, and those tagged 2 moved as one body. The undoped stacks' and crystalline oxides' values were calculated beforehand in the DFT code, with the same PAW files. A threshold shift is the vacuum step of a blank, which is the same stack with a layer of HfO₂, less this stack's.", "check_against_measurements": "This method missed its check: for six elements, differences between mean shifts were 0.32 V off, where 0.25 was allowed and predicting no change gives 0.44. That supports a large change's direction, and not its size. The other quantities are unchecked. Measured with Sc alone, in other stacks: −0.05 V for a whole film of its oxide, with fixed charge taken out (Adachi et al., ECS Transactions 11(4), 157, 2007). Measured with Y alone, in other stacks: −0.14 V for 0.1 nm of its oxide, and −0.22 V for 0.7 nm (Zheng et al., IEEE Transactions on Electron Devices, 2022).", "limits": "There is no silicon channel, gate metal or fixed charge, and the layer was put at the interface by hand. The potentials have no explicit long-range electrostatics. PET-MAD's energies favour large dipoles more than r²SCAN's do, so it probably exaggerates differences between layers. The slab's free faces can set its gap. The melt's height is fixed by an assumed volume for each oxide, which the added thickness mostly repeats.", "note": "This is one small glass. Its step scatters from glass to glass by 0.6 to 1.2 V, depending on the layer, so only the mean of many is a prediction. A state's shares are as the DFT code divides it among the atoms, and another division would give other shares.", "zero_of_the_shifts": "The blank only adds HfO₂ to HfO₂, which should shift nothing, yet its vacuum step lies 0.26 ± 0.05 V from that of the stack with no layer, for an unknown cause. So the zero of these shifts is unsure by about that much, and those from the blank were mostly more negative than the measured ones.", "threshold_shift_of_all_cells_V": {"mean": -0.287, "standard_error": 0.081, "cells": 128, "mean_from_the_stack_with_no_layer": -0.023}, "r2SCAN": {"vacuum_step_hafnia_less_silica_eV": -1.049, "slab_gap_eV": 4.443, "highest_filled_state_shares": {"Si": 0.0, "O": 0.95, "Hf": 0.04, "Sc": 0.0, "Y": 0.0}, "lowest_empty_state_shares": {"Si": 0.0, "O": 0.4, "Hf": 0.4, "Sc": 0.16, "Y": 0.04}, "threshold_shift_V": 0.197, "largest_force_left_eV_per_angstrom": 0.295, "dopants": {"Sc": {"effective_coordination_number": 5.0, "oxygen_bond_angstrom": 2.074, "share_of_its_oxygens_on_Si": 0.25, "share_of_its_oxygens_on_Hf": 0.62}, "Y": {"effective_coordination_number": 5.26, "oxygen_bond_angstrom": 2.268, "share_of_its_oxygens_on_Si": 0.44, "share_of_its_oxygens_on_Hf": 0.44}}, "Si_O_Si_bridges": 45, "oxygens_on_one_Si": 7, "O_O_bonds": 0}, "structure_from_the_learned_potentials": {"cell_angstrom": [10.5, 10.5, 29.0], "elements": "Si O Si O O O O O O Si O O O O Si Si O Si O Si O O O O Si O Si Si O O Si O O Si Si Si O O O Si O Si O O O Si Si Si Si O O O O O O O O O O O Si Si O O Si O O Si O O O O O O O Hf Hf O O Hf O O O Hf O O Hf O Hf O O Hf O Hf O O Hf Hf O O Hf O O Hf O O O O Hf Hf Hf O O O O O Hf O Hf O O O O O O O O Hf Hf O O O Hf Hf Hf O O O O O O Hf Hf O Sc O Y O Sc O Y O O Sc Y Sc O O O O O Y O O", "tags": "00010100001101010001111001111001111101100101001000011001000111011110001111212111112121212121211111221211212122221112212222211211122122121222122211111111111111111111", "positions_angstrom": [[9.522, 5.212, 6.433], [1.116, 10.161, 7.644], [8.882, 2.516, 6.426], [2.305, 9.603, 11.618], [2.77, 6.05, 5.601], [8.56, 3.135, 12.591], [8.828, 3.955, 5.649], [6.67, 3.954, 8.999], [2.35, 8.626, 5.718], [1.227, 9.735, 6.054], [1.611, 7.12, 11.845], [9.847, 5.575, 12.51], [7.623, 1.512, 6.159], [3.938, 7.989, 10.249], [9.323, 7.994, 6.373], [3.445, 4.42, 9.143], [2.025, 3.406, 5.338], [4.542, 7.228, 8.884], [2.175, 1.933, 7.389], [3.15, 0.419, 11.078], [8.86, 1.194, 10.811], [0.805, 1.84, 9.558], [2.527, 1.851, 11.515], [5.944, 7.46, 8.065], [6.15, 8.318, 6.685], [4.682, 0.183, 11.55], [10.438, 7.066, 12.081], [10.342, 8.142, 9.388], [2.926, 0.359, 9.45], [8.635, 5.38, 7.801], [1.447, 2.0, 5.932], [6.996, 10.009, 10.473], [6.246, 2.103, 10.831], [6.219, 0.593, 11.423], [9.522, 4.169, 11.746], [1.491, 2.81, 10.7], [1.71, 0.561, 5.211], [4.264, 3.071, 9.445], [6.169, 6.642, 13.719], [3.375, 7.465, 6.169], [9.518, 6.581, 5.59], [8.647, 1.507, 12.421], [7.717, 8.217, 6.265], [4.416, 5.684, 9.416], [3.365, 7.484, 7.794], [2.111, 4.739, 6.314], [2.391, 8.144, 10.82], [8.258, 4.146, 8.776], [6.875, 0.624, 7.325], [3.033, 4.495, 7.61], [9.944, 7.774, 7.879], [5.156, 1.055, 16.277], [0.396, 3.306, 11.747], [5.924, 9.937, 6.778], [8.842, 2.826, 8.024], [9.734, 9.561, 9.851], [4.935, 7.755, 5.714], [0.576, 4.932, 6.813], [10.242, 9.147, 5.684], [1.446, 8.199, 9.51], [8.425, 10.464, 9.793], [5.799, 2.676, 9.4], [5.98, 1.523, 8.318], [9.813, 7.153, 10.555], [5.223, 7.709, 14.446], [8.946, 4.346, 10.237], [7.174, 0.747, 12.766], [1.67, 0.915, 8.541], [10.326, 1.927, 6.054], [8.086, 10.448, 8.171], [2.138, 4.177, 10.08], [5.985, 9.186, 14.404], [10.168, 1.212, 18.015], [8.46, 0.236, 16.112], [1.468, 4.687, 23.785], [1.481, 10.308, 17.421], [8.473, 6.132, 22.254], [1.648, 8.888, 19.219], [8.489, 8.883, 19.752], [10.291, 7.926, 19.622], [1.397, 3.696, 19.832], [1.398, 1.203, 20.192], [6.716, 2.296, 21.779], [10.289, 2.446, 19.661], [1.461, 2.244, 23.722], [6.886, 6.36, 18.036], [3.216, 3.539, 23.361], [1.452, 6.41, 20.032], [6.718, 3.546, 23.365], [4.919, 3.61, 19.769], [4.971, 9.938, 23.781], [3.08, 2.491, 19.625], [10.214, 7.539, 21.764], [3.248, 7.741, 19.706], [8.466, 1.076, 20.066], [10.11, 9.113, 17.8], [8.428, 10.372, 18.266], [4.983, 0.072, 18.16], [6.721, 10.266, 21.968], [8.473, 9.944, 23.779], [6.734, 2.518, 19.754], [3.221, 5.01, 21.969], [5.322, 4.401, 16.382], [6.683, 7.798, 19.504], [10.217, 10.265, 21.958], [8.563, 3.629, 20.059], [3.215, 2.289, 21.773], [6.694, 9.283, 18.01], [4.971, 0.881, 22.259], [10.22, 8.793, 23.347], [1.468, 0.878, 22.246], [10.209, 2.293, 21.767], [3.112, 4.001, 18.082], [3.364, 6.558, 18.086], [8.426, 6.394, 20.17], [8.469, 2.251, 23.731], [4.971, 6.129, 22.258], [6.814, 1.345, 18.108], [3.222, 8.792, 23.351], [6.731, 7.544, 21.772], [3.224, 7.538, 21.769], [3.222, 10.262, 21.961], [4.965, 4.69, 23.789], [9.632, 0.814, 13.516], [3.035, 1.044, 18.208], [1.47, 7.496, 23.717], [5.02, 1.112, 20.024], [1.455, 5.167, 18.286], [8.516, 5.063, 18.679], [8.48, 7.5, 23.73], [6.72, 5.017, 21.976], [4.811, 8.934, 19.537], [8.468, 0.885, 22.253], [1.47, 6.124, 22.25], [4.932, 5.032, 18.298], [4.963, 2.247, 23.735], [7.978, 3.536, 15.701], [4.976, 7.497, 23.728], [8.47, 4.694, 23.786], [10.219, 5.011, 21.965], [5.045, 6.393, 20.066], [6.726, 8.794, 23.357], [10.216, 3.54, 23.357], [1.471, 9.938, 23.772], [10.353, 7.488, 16.406], [8.571, 7.442, 15.542], [8.164, 9.322, 14.461], [10.046, 6.508, 18.202], [6.362, 2.706, 16.504], [10.183, 3.95, 17.951], [1.196, 10.077, 13.922], [3.518, 9.443, 16.932], [1.026, 0.879, 15.787], [4.289, 10.277, 15.042], [9.679, 2.021, 15.947], [3.032, 7.499, 16.181], [6.867, 3.896, 18.244], [1.304, 8.798, 15.822], [10.063, 8.278, 13.095], [3.028, 0.477, 13.863], [5.117, 7.115, 15.98], [6.945, 5.769, 15.574], [3.654, 8.151, 14.27], [1.419, 6.158, 16.426]]}, "structure_after_r2SCAN": {"cell_angstrom": [10.5, 10.5, 29.0], "elements": "Si O Si O O O O O O Si O O O O Si Si O Si O Si O O O O Si O Si Si O O Si O O Si Si Si O O O Si O Si O O O Si Si Si Si O O O O O O O O O O O Si Si O O Si O O Si O O O O O O O Hf Hf O O Hf O O O Hf O O Hf O Hf O O Hf O Hf O O Hf Hf O O Hf O O Hf O O O O Hf Hf Hf O O O O O Hf O Hf O O O O O O O O Hf Hf O O O Hf Hf Hf O O O O O O Hf Hf O Sc O Y O Sc O Y O O Sc Y Sc O O O O O Y O O", "tags": "00010100001101010001111001111001111101100101001000011001000111011110001111212111112121212121211111221211212122221112212222211211122122121222122211111111111111111111", "positions_angstrom": [[9.522, 5.212, 6.433], [1.116, 10.161, 7.644], [8.882, 2.516, 6.426], [2.066, 9.478, 11.451], [2.77, 6.05, 5.601], [8.48, 3.106, 12.491], [8.828, 3.955, 5.649], [6.67, 3.954, 8.999], [2.35, 8.626, 5.718], [1.227, 9.735, 6.054], [1.54, 6.988, 11.756], [9.789, 5.509, 12.498], [7.623, 1.512, 6.159], [3.911, 7.948, 10.25], [9.323, 7.994, 6.373], [3.44, 4.435, 9.141], [2.025, 3.406, 5.338], [4.542, 7.228, 8.884], [2.175, 1.933, 7.389], [3.044, 0.39, 11.355], [8.815, 1.212, 10.682], [0.759, 1.902, 9.483], [2.534, 1.965, 11.457], [5.944, 7.46, 8.065], [6.15, 8.318, 6.685], [4.675, 0.047, 11.44], [10.39, 6.936, 11.951], [10.327, 8.086, 9.375], [2.814, 0.37, 9.584], [8.635, 5.38, 7.801], [1.447, 2.0, 5.932], [7.022, 9.928, 10.448], [6.201, 2.05, 10.811], [6.18, 0.517, 11.342], [9.493, 4.118, 11.697], [1.479, 2.84, 10.624], [1.71, 0.561, 5.211], [4.254, 3.088, 9.431], [6.138, 6.324, 13.038], [3.375, 7.465, 6.169], [9.518, 6.581, 5.59], [8.6, 1.486, 12.284], [7.717, 8.217, 6.265], [4.432, 5.683, 9.397], [3.365, 7.484, 7.794], [2.111, 4.739, 6.314], [2.344, 8.039, 10.741], [8.258, 4.146, 8.776], [6.875, 0.624, 7.325], [3.033, 4.495, 7.61], [9.944, 7.774, 7.879], [5.152, 0.597, 15.61], [0.368, 3.296, 11.688], [5.924, 9.937, 6.778], [8.842, 2.826, 8.024], [9.742, 9.506, 9.886], [4.935, 7.755, 5.714], [0.576, 4.932, 6.813], [10.242, 9.147, 5.684], [1.424, 8.007, 9.42], [8.434, 10.413, 9.762], [5.779, 2.681, 9.393], [5.98, 1.523, 8.318], [9.735, 7.049, 10.466], [5.152, 7.346, 13.767], [8.95, 4.363, 10.209], [7.167, 0.696, 12.684], [1.67, 0.915, 8.541], [10.326, 1.927, 6.054], [8.086, 10.448, 8.171], [2.108, 4.239, 10.046], [5.882, 8.84, 13.831], [10.189, 0.673, 17.462], [8.499, -0.132, 15.591], [1.435, 4.148, 23.115], [1.47, 9.839, 16.908], [8.44, 5.592, 21.585], [1.629, 8.357, 18.568], [8.444, 8.344, 19.129], [10.231, 7.366, 18.96], [1.378, 3.208, 19.176], [1.381, 0.677, 19.52], [6.683, 1.757, 21.109], [10.284, 1.961, 19.036], [1.428, 1.704, 23.053], [6.836, 5.867, 17.325], [3.183, 3.0, 22.692], [1.423, 5.887, 19.356], [6.685, 3.007, 22.696], [4.837, 3.093, 19.137], [4.938, 9.398, 23.112], [3.05, 1.993, 18.978], [10.182, 7.0, 21.094], [3.226, 7.211, 19.048], [8.416, 0.564, 19.428], [10.061, 8.597, 17.2], [8.414, 9.881, 17.677], [4.988, -0.436, 17.501], [6.688, 9.727, 21.299], [8.44, 9.404, 23.11], [6.678, 2.004, 19.11], [3.188, 4.471, 21.3], [5.299, 3.927, 15.712], [6.662, 7.266, 18.822], [10.184, 9.726, 21.288], [8.543, 3.112, 19.311], [3.182, 1.75, 21.104], [6.697, 8.781, 17.344], [4.938, 0.341, 21.59], [10.188, 8.253, 22.678], [1.435, 0.338, 21.577], [10.176, 1.754, 21.098], [3.066, 3.482, 17.391], [3.312, 6.053, 17.399], [8.391, 5.833, 19.453], [8.436, 1.712, 23.061], [4.938, 5.589, 21.588], [6.789, 0.859, 17.457], [3.189, 8.252, 22.682], [6.698, 7.005, 21.103], [3.191, 6.998, 21.099], [3.19, 9.723, 21.291], [4.932, 4.15, 23.12], [9.705, 0.818, 13.248], [3.061, 0.537, 17.588], [1.437, 6.956, 23.048], [5.018, 0.577, 19.37], [1.442, 4.683, 17.596], [8.464, 4.522, 17.913], [8.447, 6.961, 23.06], [6.687, 4.477, 21.306], [4.784, 8.401, 18.827], [8.436, 0.345, 21.583], [1.437, 5.584, 21.581], [4.866, 4.511, 17.645], [4.93, 1.707, 23.066], [8.036, 3.232, 15.335], [4.943, 6.957, 23.058], [8.437, 4.155, 23.117], [10.186, 4.471, 21.296], [5.006, 5.866, 19.388], [6.693, 8.254, 22.688], [10.183, 3.001, 22.688], [1.438, 9.398, 23.103], [10.302, 7.041, 15.748], [8.452, 7.02, 15.02], [8.024, 8.941, 14.079], [10.018, 5.974, 17.509], [6.369, 2.263, 15.876], [10.212, 3.402, 17.242], [1.002, 9.845, 13.508], [3.53, 8.997, 16.25], [1.133, 0.526, 15.325], [4.188, 9.92, 14.397], [9.774, 1.719, 15.502], [2.976, 7.066, 15.505], [6.73, 3.417, 17.656], [1.271, 8.403, 15.262], [9.962, 8.174, 12.918], [2.95, 0.31, 13.156], [5.016, 6.674, 15.27], [6.863, 5.375, 14.921], [3.595, 7.833, 13.594], [1.374, 5.711, 15.743]]}, "run_times": ["melt and quench of 2 cells with the learned potential PET-MAD, 64 runs (164 atoms): 2,066 to 5,312 s each on 4 vCPUs (AMD EPYC, Intel Xeon).", "r²SCAN relaxation, 128 runs (164 atoms): 88 to 698 s each on 16 vCPUs (AMD EPYC, Intel Xeon).", "HSE06 single point, 4 runs (164 atoms): 453 to 908 s each on 16 vCPUs (AMD EPYC, Intel Xeon)."]}